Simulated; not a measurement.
{"material": "VPt₃ on O-terminated diamond(001)", "family": "contacts to diamond", "design": {"semiconductor": "diamond", "face": "(001)", "contact": "VPt3", "termination": "O"}, "name": "VPt₃ on O-terminated diamond(001)", "semiconductor": "diamond", "semiconductor_face": "(001)", "contact": "VPt3", "contact_structure": "relaxed from COD 2311011", "contact_space_group": "I4/mmm", "spin": "none, so any magnetic order is left out", "terminating_element": "O", "segregated_element": null, "method": "Periodic cells of alternating semiconductor and contact, each with two interfaces and its own orientation of the contact, which takes the strain. The learned potential PET-MAD chose each cell's endings and arrangement. Our DFT code then relaxed all but the semiconductor's middle in r²SCAN (PAW, 480 eV). A barrier joins r²SCAN's Fermi level to the bulk's HSE06 band edges through the electrostatic potential in that middle, with spin–orbit coupling in the valence edge. It and the interface energy are means of the cell's two interfaces. The interface energy is against the bulk semiconductor and the strained contact, whose strain energy is the learned potential's, at the chemical potentials given, which are in the middle of any range that is left free, and against the pure element for any added atoms. That with no reservoir has each cell at the potentials that favour it least, of those that the two crystals allow. A relaxation has settled once its forces are under 0.12 eV/Å and the next step promises under 0.03 eV, or once they are under 0.35 eV/Å and two steps have gained under 0.03 eV.", "check_against_measurements": {"summary": "This method failed its comparison with measurements on such contacts. Against published hole barriers of 38 contacts on bare or terminated diamond, it was 0.62 eV off (root mean square), and 0.31 eV too high on average. The difference between two contacts or terminations was 0.66 eV off, which ties with the 0.67 eV of predicting none. Compounds and interface energies are unchecked. That comparison came before terminated faces were made to keep their order, and a rerun of most of those cases was no better. The calculated gap is 5.30 eV, against a measured 5.47 (as quoted by Baumann and Nemanich, Journal of Applied Physics 83, 2072, 1998). So these values are this method's, and aren't known to be a real contact's.", "properties": {}}, "notes": ["with one cell, the barrier is that of the arrangement found, and another search could give a different one", "the interface energy includes the added atoms' binding, against their own gas or crystal, so it can be negative", "every interface is clean and at 0 K; the search lets the outer 3 to 4 Å of each crystal mix, which for a reactive metal can take up most or all of the contact, as that may be only 11 Å thick", "the search is short and can miss the lowest arrangement, and the barriers have no image lowering or band bending", "the k-mesh is shifted to leave out the zone's centre, so states at a band's very edge aren't sampled; a negative barrier means that the Fermi level lies in the band, and its size is rough", "VASP supplied the band edges' small steps from the k-mesh to the true extrema, and the spin–orbit shift", "each face has one terminating atom for each of its outer atoms, and the search favoured arrangements that keep that layer on it under the contact"], "electron_barrier_eV": 3.09, "hole_barrier_eV": 2.2, "hse06_band_gap_eV": 5.3, "interface_energy_J_per_m2": -1.6, "interface_energy_with_no_reservoir_J_per_m2": -1.14, "values_are": "means over the cells", "cells_without_a_result": 0, "barrier_standard_error_eV": 0.52, "barrier_standard_error_is": "from the 0.52 eV by which such a contact's cells usually scatter", "chemical_potentials_against_the_elements_eV": {"C": 0.0, "V": -0.98, "Pt": -0.33}, "cells": [{"contact_face": "(101)", "contact_strains_percent": [5.5, -5.0], "area_angstrom2": 50.7, "formula": "C176O16Pt36V15", "electron_barrier_eV": 3.09, "hole_barrier_eV": 2.2, "interface_energy_J_per_m2": -1.6, "rough_electron_barriers_at_the_semiconductors_upper_and_lower_faces_from_the_field_in_its_middle_eV": [2.73, 3.46], "k_mesh": [6, 4, 1], "largest_force_eV_per_angstrom": 0.346, "relaxation_settled": true, "thickest_mixed_layer_angstrom": 0.0, "contact_atoms": 51, "contact_atoms_over_3.6_angstrom_from_the_semiconductors": 45, "structure_from_the_learned_potential": {"lattice_angstrom": [[5.035, 0.0, 0.0], [0.0, 10.071, 0.0], [1.713, -4.623, 38.21]], "species": ["Pt", "Pt", "Pt", "Pt", "Pt", "Pt", "Pt", "Pt", "Pt", "V", "V", "V", "O", "O", "O", "O", "O", "O", "O", "O", "C", "C", "C", "C", "C", "C", "C", "C", "C", "C", "C", "C", "C", "C", "C", "C", "C", "C", "C", "C", "C", "C", "C", "C", "C", "C", "C", "C", "C", "C", "C", "C", "C", "C", "C", "C", "C", "C", "C", "C", "C", "C", "C", "C", "C", "C", "C", "C", "C", "C", "C", "C", "C", "C", "C", "C", "C", "C", "C", "C", "C", "C", "C", "C", "C", "C", "C", "C", "C", "C", "C", "C", "C", "C", "C", "C", "C", "C", "C", "C", "C", "C", "C", "C", "C", "C", "C", "C", "C", "C", "C", "C", "C", "C", "C", "C", "C", "C", "C", "C", "C", "C", "C", "C", "C", "C", "C", "C", "C", "C", "C", "C", "C", "C", "C", "C", "C", "C", "C", "C", "C", "C", "C", "C", "C", "C", "C", "C", "C", "C", "C", "C", "C", "C", "C", "C", "C", "C", "C", "C", "C", "C", "C", "C", "C", "C", "C", "C", "C", "C", "C", "C", "C", "C", "C", "C", "C", "C", "C", "C", "C", "C", "C", "C", "C", "C", "C", "C", "C", "C", "C", "C", "C", "C", "C", "C", "O", "O", "O", "O", "O", "O", "O", "O", "V", "V", "V", "Pt", "Pt", "Pt", "Pt", "Pt", "Pt", "Pt", "Pt", "Pt", "V", "V", "V", "Pt", "Pt", "Pt", "Pt", "Pt", "Pt", "Pt", "Pt", "Pt", "V", "V", "V", "Pt", "Pt", "Pt", "Pt", "Pt", "Pt", "Pt", "Pt", "Pt", "V", "V", "V"], "cartesian_positions_angstrom": [[0.659, 3.009, -14.338], [3.854, 9.769, -14.349], [2.369, 6.393, -14.287], [3.055, 4.068, -13.16], [4.639, 7.57, -13.022], [1.684, 1.019, -12.792], [0.484, 5.126, -12.765], [2.082, 8.494, -12.726], [4.223, 1.63, -12.611], [2.728, 6.225, -11.596], [5.017, 9.398, -11.485], [2.446, 2.838, -11.225], [1.446, 6.268, -10.26], [3.825, 8.978, -10.167], [1.191, 8.964, -10.166], [3.821, 6.274, -10.168], [3.707, 3.605, -10.122], [1.273, 3.622, -10.114], [2.523, 1.282, -9.654], [5.042, 1.296, -9.63], [1.721, 6.308, -8.91], [4.188, 8.839, -8.856], [0.838, 8.84, -8.856], [3.385, 6.299, -8.866], [3.35, 3.744, -8.821], [1.241, 1.266, -8.804], [1.671, 3.752, -8.808], [3.797, 1.274, -8.81], [1.265, 7.564, -8.072], [3.779, 7.56, -8.051], [1.339, 5.043, -8.057], [3.711, 5.031, -8.036], [1.225, 10.073, -7.984], [3.808, 0.004, -7.988], [3.739, 2.522, -7.964], [1.297, 2.518, -7.962], [0.01, 5.037, -7.206], [0.0, 7.493, -7.153], [2.516, 7.617, -7.144], [2.518, 10.05, -7.127], [5.036, 2.549, -7.116], [5.036, 0.04, -7.065], [2.521, 5.043, -7.072], [2.522, 2.474, -7.044], [0.003, 6.28, -6.258], [0.001, 3.796, -6.245], [0.01, 8.803, -6.232], [2.516, 6.313, -6.23], [2.518, 8.82, -6.228], [2.514, 1.239, -6.195], [5.034, 1.277, -6.197], [2.522, 3.778, -6.192], [1.256, 6.295, -5.349], [1.258, 8.805, -5.334], [3.781, 6.303, -5.351], [3.783, 8.805, -5.345], [3.785, 3.788, -5.33], [3.778, 1.256, -5.319], [1.255, 3.787, -5.334], [1.256, 1.261, -5.315], [1.256, 7.548, -4.45], [3.782, 7.556, -4.451], [3.775, 5.044, -4.451], [1.259, 5.043, -4.449], [3.781, -0.005, -4.448], [3.778, 2.52, -4.447], [1.253, 10.069, -4.444], [1.257, 2.525, -4.442], [2.518, 7.553, -3.561], [2.518, 0.0, -3.561], [2.518, 2.518, -3.561], [2.518, 5.036, -3.561], [0.0, 7.553, -3.561], [0.0, 0.0, -3.561], [0.0, 2.518, -3.561], [5.036, 5.036, -3.561], [2.518, 8.812, -2.67], [2.518, 1.259, -2.67], [2.518, 3.777, -2.67], [2.518, 6.294, -2.67], [0.0, 8.812, -2.67], [0.0, 1.259, -2.67], [5.036, 3.777, -2.67], [5.036, 6.294, -2.67], [3.777, 6.294, -1.78], [3.777, 8.812, -1.78], [3.777, 1.259, -1.78], [3.777, 3.777, -1.78], [1.259, 6.294, -1.78], [1.259, 8.812, -1.78], [1.259, 1.259, -1.78], [1.259, 3.777, -1.78], [3.777, 7.553, -0.89], [3.777, 10.071, -0.89], [3.777, 2.518, -0.89], [3.777, 5.036, -0.89], [1.259, 7.553, -0.89], [1.259, 10.071, -0.89], [1.259, 2.518, -0.89], [1.259, 5.036, -0.89], [0.0, 5.036, 0.0], [0.0, 7.553, 0.0], [0.0, 0.0, 0.0], [0.0, 2.518, 0.0], [2.518, 5.036, 0.0], [2.518, 7.553, 0.0], [2.518, 0.0, 0.0], [2.518, 2.518, 0.0], [0.0, 6.294, 0.89], [0.0, 8.812, 0.89], [0.0, 1.259, 0.89], [5.036, 3.777, 0.89], [2.518, 6.294, 0.89], [2.518, 8.812, 0.89], [2.518, 1.259, 0.89], [2.518, 3.777, 0.89], [1.259, 3.777, 1.78], [1.259, 6.294, 1.78], [1.259, 8.812, 1.78], [1.259, 1.259, 1.78], [3.777, 3.777, 1.78], [3.777, 6.294, 1.78], [3.777, 8.812, 1.78], [3.777, 1.259, 1.78], [1.259, 5.036, 2.67], [1.259, 7.553, 2.67], [1.259, 0.0, 2.67], [1.259, 2.518, 2.67], [3.777, 5.036, 2.67], [3.777, 7.553, 2.67], [3.777, 0.0, 2.67], [3.777, 2.518, 2.67], [2.518, 2.518, 3.561], [2.518, 5.036, 3.561], [2.518, 7.553, 3.561], [2.518, 0.0, 3.561], [5.036, 2.518, 3.561], [5.036, 5.036, 3.561], [5.036, 7.553, 3.561], [0.0, 0.0, 3.561], [-0.003, 1.26, 4.444], [5.034, 8.814, 4.447], [5.031, 3.779, 4.446], [-0.004, 6.292, 4.447], [2.521, 8.809, 4.448], [2.513, 3.778, 4.449], [2.517, 6.295, 4.452], [2.513, 1.257, 4.451], [1.247, 1.26, 5.334], [1.255, 8.817, 5.337], [3.781, 1.258, 5.336], [3.782, 6.297, 5.34], [1.249, 3.78, 5.337], [3.782, 8.813, 5.338], [3.779, 3.781, 5.337], [1.25, 6.297, 5.339], [3.78, 10.07, 6.224], [1.25, 0.006, 6.225], [3.782, 2.522, 6.219], [3.778, 7.554, 6.228], [1.252, 5.036, 6.231], [1.243, 2.519, 6.225], [3.776, 5.039, 6.229], [1.245, 7.557, 6.227], [2.518, 2.517, 7.074], [2.511, 7.557, 7.086], [2.515, 10.068, 7.09], [2.515, 5.035, 7.101], [5.032, 10.078, 7.129], [-0.004, 5.037, 7.136], [5.027, 2.521, 7.144], [5.029, 7.558, 7.153], [2.511, 1.28, 7.953], [2.508, 8.79, 7.96], [2.514, 3.746, 7.962], [2.515, 6.324, 7.967], [5.028, 1.237, 8.044], [5.033, 3.802, 8.046], [-0.016, 8.848, 8.04], [-0.01, 6.273, 8.056], [1.295, 1.254, 8.882], [3.722, 1.25, 8.904], [1.285, 8.824, 8.885], [1.295, 3.777, 8.901], [3.722, 8.827, 8.905], [3.737, 3.776, 8.902], [1.3, 6.305, 8.906], [3.723, 6.302, 8.912], [1.66, 0.011, 9.716], [1.314, 2.507, 9.727], [1.25, 7.574, 9.744], [1.685, 5.039, 9.743], [3.722, 2.508, 9.74], [3.362, 5.033, 9.75], [3.779, 7.572, 9.745], [3.316, 0.005, 9.761], [5.022, 2.437, 10.57], [5.015, 7.572, 10.55], [2.504, 2.526, 10.585], [2.49, 7.601, 10.613], [1.242, 10.064, 11.031], [1.292, 5.027, 11.034], [3.783, 5.008, 11.038], [3.649, 10.063, 11.107], [0.026, 0.91, 12.178], [0.044, 5.082, 12.28], [2.236, 9.104, 12.429], [0.999, 7.124, 13.351], [0.332, 3.018, 13.54], [3.51, 6.618, 13.67], [4.406, 9.171, 13.73], [1.411, 0.731, 14.294], [2.837, 4.08, 14.274], [3.82, 1.578, 15.189], [0.413, 5.155, 15.166], [2.273, 8.442, 15.313], [4.821, 9.488, 16.222], [1.466, 2.767, 16.019], [2.982, 6.038, 16.069], [0.502, 7.144, 16.936], [2.182, 0.422, 16.997], [3.878, 3.732, 16.915], [3.086, 8.106, 17.846], [4.752, 1.394, 17.822], [1.376, 4.746, 17.76], [0.618, 9.091, 18.76], [2.285, 2.397, 18.727], [3.943, 5.722, 18.694], [3.128, 10.132, 19.576], [4.778, 3.422, 19.569], [1.422, 6.761, 19.572], [3.921, 7.803, 20.443], [0.575, 1.105, 20.434], [2.215, 4.457, 20.409], [1.463, 8.78, 21.35], [3.128, 2.095, 21.342], [4.792, 5.426, 21.299], [4.058, 9.793, 22.216], [0.678, 3.066, 22.223], [2.363, 6.384, 22.242], [1.487, 0.727, 23.034], [3.088, 4.076, 23.014], [4.824, 7.467, 23.104]]}, "structure_relaxed_in_r2scan": {"lattice_angstrom": [[5.035, 0.0, 0.0], [0.0, 10.071, 0.0], [1.629, -4.648, 38.109]], "species": ["Pt", "Pt", "Pt", "Pt", "Pt", "Pt", "Pt", "Pt", "Pt", "V", "V", "V", "O", "O", "O", "O", "O", "O", "O", "O", "C", "C", "C", "C", "C", "C", "C", "C", "C", "C", "C", "C", "C", "C", "C", "C", "C", "C", "C", "C", "C", "C", "C", "C", "C", "C", "C", "C", "C", "C", "C", "C", "C", "C", "C", "C", "C", "C", "C", "C", "C", "C", "C", "C", "C", "C", "C", "C", "C", "C", "C", "C", "C", "C", "C", "C", "C", "C", "C", "C", "C", "C", "C", "C", "C", "C", "C", "C", "C", "C", "C", "C", "C", "C", "C", "C", "C", "C", "C", "C", "C", "C", "C", "C", "C", "C", "C", "C", "C", "C", "C", "C", "C", "C", "C", "C", "C", "C", "C", "C", "C", "C", "C", "C", "C", "C", "C", "C", "C", "C", "C", "C", "C", "C", "C", "C", "C", "C", "C", "C", "C", "C", "C", "C", "C", "C", "C", "C", "C", "C", "C", "C", "C", "C", "C", "C", "C", "C", "C", "C", "C", "C", "C", "C", "C", "C", "C", "C", "C", "C", "C", "C", "C", "C", "C", "C", "C", "C", "C", "C", "C", "C", "C", "C", "C", "C", "C", "C", "C", "C", "C", "C", "C", "C", "C", "C", "O", "O", "O", "O", "O", "O", "O", "O", "V", "V", "V", "Pt", "Pt", "Pt", "Pt", "Pt", "Pt", "Pt", "Pt", "Pt", "V", "V", "V", "Pt", "Pt", "Pt", "Pt", "Pt", "Pt", "Pt", "Pt", "Pt", "V", "V", "V", "Pt", "Pt", "Pt", "Pt", "Pt", "Pt", "Pt", "Pt", "Pt", "V", "V", "V"], "cartesian_positions_angstrom": [[0.822, 3.026, -14.228], [4.06, 9.746, -14.232], [2.522, 6.414, -14.241], [3.332, 4.117, -13.186], [4.774, 7.466, -12.948], [1.731, 0.998, -12.731], [0.781, 5.092, -12.612], [2.245, 8.488, -12.611], [4.273, 1.654, -12.523], [2.818, 6.238, -11.584], [5.012, 9.366, -11.524], [2.373, 2.952, -11.348], [1.496, 6.26, -10.256], [3.842, 8.958, -10.172], [1.19, 8.943, -10.173], [3.864, 6.29, -10.117], [3.657, 3.626, -10.161], [1.246, 3.641, -10.109], [2.504, 1.266, -9.653], [5.03, 1.292, -9.647], [1.744, 6.303, -8.91], [4.193, 8.833, -8.861], [0.836, 8.834, -8.869], [3.396, 6.294, -8.838], [3.33, 3.74, -8.85], [1.248, 1.262, -8.817], [1.672, 3.749, -8.816], [3.792, 1.268, -8.823], [1.277, 7.559, -8.074], [3.786, 7.56, -8.038], [1.34, 5.037, -8.054], [3.715, 5.02, -8.037], [1.218, 10.069, -7.99], [3.808, 0.003, -7.997], [3.725, 2.516, -7.981], [1.29, 2.515, -7.971], [0.009, 5.032, -7.21], [0.014, 7.499, -7.151], [2.522, 7.618, -7.134], [2.518, 10.048, -7.135], [5.028, 2.542, -7.135], [5.032, 0.035, -7.069], [2.524, 5.032, -7.07], [2.514, 2.473, -7.047], [0.0, 6.279, -6.264], [0.001, 3.786, -6.262], [0.008, 8.801, -6.231], [2.517, 6.307, -6.232], [2.519, 8.823, -6.228], [2.512, 1.234, -6.202], [5.029, 1.277, -6.207], [2.521, 3.771, -6.194], [1.253, 6.292, -5.354], [1.262, 8.807, -5.337], [3.78, 6.295, -5.353], [3.781, 8.803, -5.343], [3.788, 3.781, -5.336], [3.773, 1.254, -5.324], [1.252, 3.781, -5.339], [1.252, 1.258, -5.326], [1.255, 7.547, -4.453], [3.781, 7.549, -4.453], [3.777, 5.038, -4.452], [1.258, 5.038, -4.452], [3.781, -0.007, -4.447], [3.778, 2.516, -4.446], [1.254, 10.07, -4.446], [1.256, 2.519, -4.446], [2.518, 7.553, -3.561], [2.518, 0.0, -3.561], [2.518, 2.518, -3.561], [2.518, 5.036, -3.561], [0.0, 7.553, -3.561], [0.0, 0.0, -3.561], [0.0, 2.518, -3.561], [5.036, 5.036, -3.561], [2.518, 8.812, -2.67], [2.518, 1.259, -2.67], [2.518, 3.777, -2.67], [2.518, 6.294, -2.67], [0.0, 8.812, -2.67], [0.0, 1.259, -2.67], [5.036, 3.777, -2.67], [5.036, 6.294, -2.67], [3.777, 6.294, -1.78], [3.777, 8.812, -1.78], [3.777, 1.259, -1.78], [3.777, 3.777, -1.78], [1.259, 6.294, -1.78], [1.259, 8.812, -1.78], [1.259, 1.259, -1.78], [1.259, 3.777, -1.78], [3.777, 7.553, -0.89], [3.777, 10.071, -0.89], [3.777, 2.518, -0.89], [3.777, 5.036, -0.89], [1.259, 7.553, -0.89], [1.259, 10.071, -0.89], [1.259, 2.518, -0.89], [1.259, 5.036, -0.89], [0.0, 5.036, 0.0], [0.0, 7.553, 0.0], [0.0, 0.0, 0.0], [0.0, 2.518, 0.0], [2.518, 5.036, 0.0], [2.518, 7.553, 0.0], [2.518, 0.0, 0.0], [2.518, 2.518, 0.0], [0.0, 6.294, 0.89], [0.0, 8.812, 0.89], [0.0, 1.259, 0.89], [5.036, 3.777, 0.89], [2.518, 6.294, 0.89], [2.518, 8.812, 0.89], [2.518, 1.259, 0.89], [2.518, 3.777, 0.89], [1.259, 3.777, 1.78], [1.259, 6.294, 1.78], [1.259, 8.812, 1.78], [1.259, 1.259, 1.78], [3.777, 3.777, 1.78], [3.777, 6.294, 1.78], [3.777, 8.812, 1.78], [3.777, 1.259, 1.78], [1.259, 5.036, 2.67], [1.259, 7.553, 2.67], [1.259, 0.0, 2.67], [1.259, 2.518, 2.67], [3.777, 5.036, 2.67], [3.777, 7.553, 2.67], [3.777, 0.0, 2.67], [3.777, 2.518, 2.67], [2.518, 2.518, 3.561], [2.518, 5.036, 3.561], [2.518, 7.553, 3.561], [2.518, 0.0, 3.561], [5.036, 2.518, 3.561], [5.036, 5.036, 3.561], [5.036, 7.553, 3.561], [0.0, 0.0, 3.561], [0.001, 1.259, 4.446], [5.033, 8.814, 4.447], [5.04, 3.778, 4.447], [-0.0, 6.291, 4.45], [2.522, 8.81, 4.451], [2.521, 3.777, 4.454], [2.519, 6.296, 4.453], [2.515, 1.258, 4.454], [1.249, 1.262, 5.34], [1.254, 8.807, 5.335], [3.784, 1.261, 5.338], [3.783, 6.292, 5.342], [1.254, 3.782, 5.341], [3.784, 8.807, 5.339], [3.789, 3.781, 5.339], [1.254, 6.295, 5.342], [3.782, 10.068, 6.224], [1.254, -0.001, 6.222], [3.786, 2.523, 6.226], [3.784, 7.55, 6.23], [1.258, 5.038, 6.238], [1.247, 2.52, 6.226], [3.785, 5.034, 6.238], [1.249, 7.553, 6.235], [2.518, 2.513, 7.082], [2.519, 7.554, 7.09], [2.518, 10.065, 7.094], [2.522, 5.037, 7.112], [5.035, 10.081, 7.131], [0.003, 5.031, 7.143], [5.033, 2.522, 7.147], [5.03, 7.554, 7.158], [2.512, 1.276, 7.959], [2.517, 8.788, 7.967], [2.523, 3.745, 7.973], [2.519, 6.323, 7.975], [5.027, 1.242, 8.045], [5.034, 3.796, 8.054], [-0.008, 8.85, 8.043], [-0.001, 6.267, 8.057], [1.291, 1.254, 8.889], [3.725, 1.251, 8.908], [1.291, 8.821, 8.889], [1.296, 3.778, 8.909], [3.73, 8.821, 8.911], [3.745, 3.778, 8.916], [1.301, 6.3, 8.909], [3.733, 6.295, 8.915], [1.663, 0.008, 9.716], [1.303, 2.507, 9.741], [1.262, 7.565, 9.746], [1.678, 5.04, 9.76], [3.723, 2.507, 9.745], [3.38, 5.036, 9.777], [3.774, 7.565, 9.748], [3.324, 0.006, 9.776], [5.02, 2.447, 10.57], [5.029, 7.561, 10.542], [2.503, 2.514, 10.59], [2.501, 7.592, 10.612], [1.224, 10.072, 11.01], [1.285, 5.008, 11.032], [3.78, 5.028, 11.052], [3.636, 10.082, 11.111], [0.061, 0.872, 12.23], [0.059, 5.079, 12.324], [2.155, 9.23, 12.502], [1.015, 7.185, 13.368], [0.3, 3.029, 13.522], [3.519, 6.591, 13.691], [4.345, 9.16, 13.764], [1.314, 0.753, 14.421], [2.826, 4.032, 14.246], [3.791, 1.528, 15.136], [0.469, 5.177, 15.178], [2.271, 8.446, 15.334], [4.816, 9.504, 16.258], [1.479, 2.772, 16.018], [2.844, 6.004, 16.014], [0.599, 7.128, 16.986], [2.196, 0.422, 17.036], [3.852, 3.736, 16.858], [3.164, 8.113, 17.824], [4.762, 1.419, 17.847], [1.359, 4.69, 17.79], [0.633, 9.1, 18.768], [2.355, 2.399, 18.749], [3.959, 5.7, 18.673], [3.153, 10.109, 19.586], [4.778, 3.407, 19.618], [1.434, 6.744, 19.547], [3.898, 7.778, 20.422], [0.683, 1.072, 20.46], [2.279, 4.466, 20.415], [1.458, 8.654, 21.374], [3.224, 2.107, 21.32], [4.91, 5.464, 21.279], [4.1, 9.767, 22.196], [0.749, 3.061, 22.202], [2.522, 6.342, 22.325], [1.565, 0.697, 23.009], [3.091, 4.049, 23.075], [4.864, 7.44, 23.162]]}}], "notes_on_the_results": {"notes": ["the search could add or remove atoms at the chemical potentials given, as if from a reservoir, and the interface energy includes what that gained; had the two crystals been their only source, with pure elements left over, the same cells would give −1.14 J/m², or less if those elements reacted in turn"]}, "run_times": ["structure search with the learned potential PET-MAD, 3 runs (135 to 267 atoms): 1,723 to 2,883 s each on 16 vCPUs (AMD EPYC).", "r²SCAN relaxation in our DFT code (243 atoms): 771 s on 16 vCPUs (AMD EPYC).", "r²SCAN single point in our DFT code (243 atoms): 3,507 s on 16 vCPUs (AMD EPYC)."]}